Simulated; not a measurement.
{"formula": "Rb2Ag4S3", "space_group": "C2/m", "property": "point defect", "of": {"defect": "interstitial S"}, "method": {"name": "DD-RSH-CAM supercell at one k-point, with the atoms held where r²SCAN left them after a search in PBEsol, and corrected for its size", "program": "VASP 6.6.1, with our DFT code for the band gap and the permittivities, and pydefect 0.10.1 for the correction"}, "notes": ["Charges from 0 to −2 were calculated, in a supercell of 54 atoms whose images lie 11.1 Å apart. There, at one mean-value k-point, away from Γ, VASP relaxed nine defect structures with PBEsol, and then, with r²SCAN, the best at each charge that the defect held. A relaxation stops, often at its first step in the second functional, once it is predicted to gain under 4 meV more in the first or 8 meV in the second, and that gain is counted. One that runs out of steps may have up to 50 meV left. The size correction (after Kumagai and Oba) uses a static permittivity of 8 to 22 by axis, from our DFT code's perturbation theory with r²SCAN. That functional gives this crystal a direct gap of only 0.44 eV, so the permittivity is a rough one, from a coarse k-mesh that avoids the points of high symmetry.", "Only its likeliest places were calculated, so a lower one may have been missed. Only the nearest neighbours are listed, so longer bonds may be left out.", "The remaining notes are on the crystal's structure and ground state.", "r²SCAN puts Cu's and Ag's filled d levels too high, so such a compound's gap is typically 0.6 to 1.1 eV too narrow, and can close."], "caution": "Some of these results are doubtful; see the notes after them.", "structure": {"cell": {"a": 18.093, "b": 4.3, "c": 11.851, "beta": 108.39}, "sites": [["Rb", "4i", 0.1688, 0, 0.3407], ["Rb", "4i", 0.3113, 0, 0.1581], ["Ag", "4i", 0.0841, 0, 0.5833], ["Ag", "4i", 0.0873, 0, 0.0079], ["Ag", "4i", 0.4813, 0, 0.8688], ["Ag", "4i", 0.4882, 0, 0.6258], ["S", "4i", 0.0324, 0, 0.7742], ["S", "4i", 0.347, 0, 0.8929], ["S", "4i", 0.3614, 0, 0.4596]], "relaxed_in": "r²SCAN", "starting_structure": "a calculated one from the Materials Project"}, "values": {"host_band_gap_eV": 1.39, "stable_charges": [0], "further_charges_may_be_stable": true, "transition_levels": []}, "ground_state": {"method": "r²SCAN", "program": "our DFT code", "energy_above_hull_meV_per_atom": 1, "magnetic_order": "none"}, "notes_on_the_results": {"notes": ["Those differ slightly, which adds to the error of any difference between the runs, and can by itself fail a check.", "VASP then ran DD-RSH-CAM on two of the defect's structures and on the perfect cell, with the atoms held. Those are the states that were stable in r²SCAN or might become so, and the hybrid hasn't tested any other charge. The valence-band top is the perfect cell's highest level, moved by r²SCAN's step from its k-point to the true top, and the gap of 1.4 eV is DD-RSH-CAM's by our DFT code. DD-RSH-CAM's share of exact exchange falls from 100% at short range to 16% at long range, which is the inverse of the crystal's electronic permittivity, and is half way between at 0.4 Å.", "The defect is neutral at every Fermi level, with no level found in the gap. No positive state was found to be stable in the gap. No negative state was found to be stable in the gap (though the crossing (0/−2) lies only 0.25 eV inside the conduction band).", "Counting from the valence-band top, the study from r²SCAN's energies, in HSE06's gap of 0.9 eV, has no level in the gap.", "At a charge of 0, it has 1 S at 2.07 Å.", "At a charge of 0 at least one starting structure didn't settle, or rearranged the whole cell, and is left out. No run was made at a positive charge, since the search stops where PBEsol shows no level of the defect's own for more holes, so such a state isn't ruled out."], "on_the_method": {"known_error": "This sort of defect wasn't checked systematically, but donors' levels deeper than 0.1 eV were 0.4 eV from measured ones on average, and anion vacancies' 0.2 eV."}}, "run_times": {"this_property": ["Our DFT code, r²SCAN DFPT permittivity and Born charges with their ground state (18 atoms, 120 k-points, further k-points of its own for the field's response): 3.2 min on 16 vCPUs (AMD EPYC).", "Our DFT code, RPA@r²SCAN dielectric matrix at one q-point with its ground state (18 atoms, 3 k-points, 1,825 empty bands, 150 eV screening cutoff): 68 s on 16 vCPUs (AMD EPYC).", "Our DFT code, DD-RSH-CAM single point (18 atoms, 60 k-points): 5.1 min on 32 vCPUs (Intel Xeon).", "Our DFT code, r²SCAN single point (18 atoms, 24 k-points): 15 s on 4 vCPUs (AMD EPYC).", "Our DFT code, HSE06 single point, 2 runs (18 atoms, 60 k-points): 3.3 to 4.1 min each on 32 vCPUs (AMD EPYC).", "Our DFT code, r²SCAN single point with band energies (18 atoms, 60 k-points, bands at 4 k-points): 25 s on 4 vCPUs (AMD EPYC).", "Our DFT code, r²SCAN DFPT permittivity and Born charges with their ground state (18 atoms, 25 k-points): 4.7 min on 16 vCPUs (AMD EPYC).", "Our DFT code, r²SCAN DFPT Γ-point phonons with their ground state (18 atoms, 25 k-points): 23 min on 16 vCPUs (AMD EPYC).", "pydefect, finite-size charge corrections, 6 runs: 2 to 3 s each on 4 vCPUs (AMD EPYC), summing to 16 s.", "Its runs, timed or not, include those on the perfect crystal, and the semilocal search for the defect's structures."]}}